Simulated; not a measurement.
{"formula": "MgV2O4", "space_group": "Cm", "property": "altermagnetism and spin splitting", "method": {"name": "r²SCAN+U (U = 1 eV on V)", "program": "dft", "known_error": "Its classing of a given order agreed with a second analysis for all 137 antiferromagnets in our tests, so it is as sure as the calculated order and structure."}, "notes": ["In the calculated order, spins are opposed in all of the V1–V3 pairs at 2.92 Å and in none of the V3–V3 pairs at 3.01 Å. An element's sites are numbered as they come in the structure. The real crystal's pattern can be another.", "The remaining notes are on the crystal's structure and ground state.", "In our tests on oxides, the gap in r²SCAN with a U missed measured ones by 0.5 eV on average, and was about as often too wide as too narrow.", "r²SCAN+U can choose the wrong magnetic order, or give one to a crystal that really has none.", "With a U, an order of the d orbitals can distort a crystal far more than it really does."], "values": {"is_altermagnet": false, "largest_spin_moment_within_a_sphere_μB": 1.5}, "measured": ["Measured on MgV2O4 (tetragonally distorted spinel, I-4m2): ordered moment 0.47 μB (for V, neutron diffraction)."], "structure": {"cell": {"a": 10.288, "b": 5.924, "c": 5.953, "beta": 124.63}, "sites": [["Mg", "2a", 0, 0, 0], ["Mg", "2a", 0.3761, 0, 0.1272], ["V", "2a", 0.0006, 0, 0.4926], ["V", "2a", 0.6218, 0, 0.8655], ["V", "4b", 0.2474, 0.2461, 0.4946], ["O", "2a", 0.243, 0, 0.2673], ["O", "2a", 0.2435, 0, 0.7252], ["O", "2a", 0.7518, 0, 0.2578], ["O", "2a", 0.7535, 0, 0.73], ["O", "4b", 0.0106, 0.2313, 0.2664], ["O", "4b", 0.4907, 0.2645, 0.7328]], "relaxed_in": "r²SCAN+U (U = 1 eV on V)", "starting_structure": "a calculated one from the Alexandria database"}, "ground_state": {"method": "r²SCAN+U", "program": "dft", "energy_above_hull_meV_per_atom": 38, "magnetic_order": "antiferromagnetic"}, "notes_on_the_results": {"notes": ["It isn't an altermagnet, since a translation takes one spin's atoms to the other's, which makes the two spins' bands the same at every k-point. None of the orders that were searched is one.", "The remaining notes are on the crystal's structure and ground state.", "The crystal's structure is within 0.1 Å of space group R3m.", "The crystal's relaxation began in space group R3m with 14 atoms in the primitive cell, and didn't keep that symmetry.", "The crystal lies 38 meV per atom above another structure of this formula, one from the Materials Project in space group I4_1/a."]}}